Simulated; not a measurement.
{"formula": "YV2Pd9", "space_group": "P4/mmm", "property": "magnetocrystalline anisotropy and orbital moments", "method": {"name": "r²SCAN with spin–orbit coupling, in the projected form, by second variation, summed by tetrahedra", "program": "dft", "known_error": "On 20 ferromagnetic metals in our tests, given their measured structures and orders, it had the measured easy direction for 16 and the anisotropy constant within a factor of two for 10, but another order can reverse its sign. r²SCAN has no unique form for spins that can tilt. On 60 random magnets with small cells, in the DFT code but with smearing, older PAW data and coarser k-meshes, the spin–orbit part in its multicollinear form, which we trust less, differed from the projected form's by a median of 21%, and had the other sign for 6. In the projected form, second variation came within 10% of self-consistent runs for 56 of the 58 of those that had both."}, "notes": ["The anisotropy is for 0 K, and includes the dipolar energy. We haven't tested the orbital moments against measurements.", "The remaining notes are on the crystal's structure and ground state.", "r²SCAN can give a metal moments that are too large, or that the real one lacks, and can choose the wrong order."], "values": {"anisotropy_constant_MJ_per_m3": -0.12, "anisotropy_energy_meV_per_magnetic_atom": -0.068, "easy_plane_at_right_angles_to": "c", "direction_is_clear_of_the_k_point_error": true, "orbital_moments_μB": {"spins along c": {"V": -0.002}, "spins along a": {"V": 0.004}}}, "structure": {"cell": {"a": 3.946, "c": 11.888}, "sites": [["Y", "1a", 0, 0, 0], ["V", "2g", 0, 0, 0.3367], ["Pd", "1c", 0.5, 0.5, 0], ["Pd", "2e", 0, 0.5, 0.5], ["Pd", "2h", 0.5, 0.5, 0.34], ["Pd", "4i", 0, 0.5, 0.1814]], "relaxed_in": "r²SCAN", "starting_structure": "a calculated one from the Alexandria database"}, "ground_state": {"method": "r²SCAN", "program": "dft", "energy_above_hull_meV_per_atom": 15, "magnetic_order": "antiferromagnetic"}, "notes_on_the_results": {"notes": ["In the calculated order, spins are opposed in all of the V–V pairs at 3.88 Å and in all at 3.95 Å. The real crystal's pattern can be another.", "Spin–orbit coupling is added to the collinear state by second variation. In r²SCAN the spin moments within atomic spheres are V ±1.74 μB.", "The spins lie in the plane at right angles to c. Along c they cost 0.068 meV per magnetic atom more, so K = −0.117 MJ/m³, to within about 0.035 from the k-points and how they are summed.", "In meV per magnetic atom, the energy along a less that along c is made of −0.086 from spin–orbit coupling in second variation with smearing, +0.015 from removing the smearing and +0.002 from the dipolar fields between the atoms (without a sample's shape). Half the change in each element's spin–orbit energy is Y +0.001, V −0.017, Pd −0.066. That splits what two elements cause together equally between them, and would add up to the first part if second order were exact.", "Orbital moments are means over a site's atoms, projected on orthogonalised (Löwdin) atomic orbitals, in second variation, and positive where parallel to the atom's spin.", "The dipolar part is summed over the spin density of the run without spin–orbit coupling. It leaves out each atom's field on itself, taking an atom to be all the points that lie nearest to it. With touching spheres as the atoms, it would be +0.003 meV per magnetic atom, in place of +0.002.", "In its projected form, r²SCAN sees the spin density only along the direction that is being tested, so a tilt of the spins away from that direction has no exchange field.", "The finest k-mesh has 1,176 points. The directions' energies are summed on it by tetrahedra, which have no smearing but converge more slowly with the k-mesh. The density, the spin and orbital moments and the elements' shares have a Gaussian smearing of 0.1 eV. The PAW data and the cutoff, of 429 eV, are the defaults of the DFT code."]}, "run_times": {"this_property": ["r²SCAN single point (24 atoms, 147 k-points, spin-polarised): 70 s on 8 vCPUs (Intel Xeon).", "NumPy and SciPy, dipolar sum over the spin density: 18 s on 8 vCPUs (Intel Xeon).", "r²SCAN single point with force-theorem magnetic anisotropy, continued from the converged state (24 atoms, 147 k-points, 1,176-point k-mesh for the non-self-consistent bands, spin-polarised): 13 min on 8 vCPUs (Intel Xeon).", "Together these used 2.0 vCPU-hours."]}}